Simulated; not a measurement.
{"formula": "MgCd2Se3", "space_group": "Imm2", "property": "piezoelectric response", "method": {"name": "r²SCAN+rVV10, from the Berry phases and stresses of strained cells, the Born charges and the vibrations at Γ, at 0 K, with the response to a field in r²SCAN", "program": "dft", "known_error": "In our tests of r²SCAN on three crystals like wurtzite, d₃₃ was 2 to 20% from the measured one, and a soft crystal's coefficients, or those whose electrons' and atoms' parts largely cancel, can be much further off."}, "notes": ["The coefficients are the independent ones of one domain, in Voigt's notation, with x along a and y in the plane of a and b. e is for a held strain, and d for a free crystal.", "The remaining notes are on the crystal's structure and ground state.", "The gap in r²SCAN+rVV10 is typically 20 to 30% too narrow, by our tests."], "values": {"largest_longitudinal_e_C_per_m2": 0.27, "largest_longitudinal_d_pC_per_N": 5.9, "largest_shear_d_pC_per_N": 10.4, "size_of_hydrostatic_d_pC_per_N": 0.1, "largest_longitudinal_g_mV_m_per_N": 76.8, "largest_thickness_coupling_k2_percent": 1.1, "largest_shear_thickness_coupling_k2_percent": 3.0, "largest_clamped_film_e31f_C_per_m2": 0.26, "largest_harvesting_figure_GPa": 0.9, "e_C_per_m2": {"e15": -0.22, "e24": 0.23, "e31": -0.24, "e32": 0.23, "e33": 0.01}, "d_pC_per_N": {"d15": -9.6, "d24": 10.2, "d31": -5.5, "d32": 4.9, "d33": 0.7}, "elastic_constants_GPa": {"C11": 78.7, "C12": 33.2, "C13": 47.4, "C22": 78.1, "C23": 46.8, "C33": 63.5, "C44": 22.5, "C55": 22.6, "C66": 8.5}}, "structure": {"cell": {"a": 4.277, "b": 12.811, "c": 6.036}, "sites": [["Mg", "2a", 0, 0, 0], ["Cd", "4d", 0, 0.3343, 0.0033], ["Se", "2b", 0, 0.5, 0.2653], ["Se", "4d", 0, 0.1627, 0.2462]], "relaxed_in": "r²SCAN+rVV10", "starting_structure": "a calculated one from the Alexandria database"}, "ground_state": {"method": "r²SCAN+rVV10", "program": "dft", "energy_above_hull_meV_per_atom": 9, "magnetic_order": "none"}, "notes_on_the_results": {"notes": ["The longitudinal e is largest in size along (x, y, z) = (0.00, 0.81, 0.58), at +0.27 C/m². Of that, −0.64 comes from the electrons with the atoms held, and +0.91 from the atoms' shifts.", "A plate's most nearly longitudinal thickness vibration has a coupling k² of up to 1.1%, with the plate's normal along (x, y, z) = (0.00, 0.81, 0.58). Along it, the static permittivity with the cell held is 8.5, and the stiffness against stretching is 83 GPa. A shear thickness vibration's k² is up to 3.0%, with the normal along b.", "In a film that its substrate holds in the plane, the transverse coefficient e₃₁,f, which is the charge on its faces for a stretch in the plane, is up to 0.26 C/m² in size, with the film's normal along (x, y, z) = (0.00, 0.81, 0.58). The harvesting figure e₃₁,f²/ε is up to 0.9 GPa, with the normal along (x, y, z) = (0.00, 0.81, 0.58), where the film's relative permittivity is 8.6.", "In size, the largest longitudinal d is 5.9 pC/N, along (x, y, z) = (0.00, 0.81, 0.59). The largest voltage coefficient g of a plate with electrodes on its faces, which is d over the free crystal's permittivity, both along its normal, is 76.8 mV m/N, along (x, y, z) = (0.00, 0.81, 0.59). The largest shear coefficient of any cut is 10.4 pC/N in size, with the field along c, and the shear in the plane normal to the field. The hydrostatic coefficient, which is the polarisation that an equal pressure on all sides gives, is 0.1 pC/N in size. For a field along the polar axis, in whichever sense gives the larger result, the least of the three principal strain coefficients is −4.9 pC/N."]}, "run_times": {"this_property": ["r²SCAN+rVV10 finite-difference Γ-point phonons with their ground state (6 atoms, 120 k-points): 2.8 min on 16 vCPUs (Intel Xeon).", "r²SCAN DFPT permittivity and Born charges with their ground state (6 atoms, 120 k-points, 480-point k-mesh for the field's response in a reduced basis): 2.0 min on 16 vCPUs (AMD EPYC).", "r²SCAN+rVV10 single point with Berry-phase polarisation (6 atoms, 8×8×8 k-mesh): 2.2 min on 4 vCPUs (Intel Xeon).", "r²SCAN+rVV10 single point with Berry-phase polarisation, 6 runs (6 atoms, 8×8×8 k-mesh): 19 to 52 s each on 16 vCPUs, summing to 2.9 min.", "Together these used 2.2 vCPU-hours."]}}